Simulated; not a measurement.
{"material": "amorphous In₄₀Ga₃₂Sn₂₈ oxide", "family": "amorphous oxide semiconductors", "design": {"base": "Ga", "second": "Sn", "second_percent": 28, "third": "In", "third_percent": 40, "fourth": null, "fourth_percent": 0}, "nominal_atomic_percent": {"Ga": 12.12, "In": 15.15, "O": 62.12, "Sn": 10.61}, "method": "The learned potential PET-MAD-S 1.6 cooled 6 melts of about 102 atoms (starting temperature 3300 to 3900 K) at 77 to 220 K/ps, with its pressure corrected to DFT's, to 45% of their starting temperature, and then to 300 K in a few ps. r²SCAN+rVV10 then relaxed each glass's atoms and volume at 0 K. Springs kept the hot anions from pairing. So fast a quench leaves more disorder than a real glass has, and the composition may really crystallise or unmix. VASP then calculated the cells in r²SCAN+rVV10 at one k-point, without spin. A cell counts as relaxed if no force is over 0.15 eV/Å. A learned potential proposes how the ions follow a strain or a field, and directions in which it slides are pinned. That can leave one cell's modulus a fifth too high. The moduli are Voigt's averages, an upper bound. Neighbours are counted within 1.32 times the cation's usual distance to its three nearest anions, and their means are over the cations. The mean bond length averages each kind of bond's median. The formation energy is from the elements' crystals and molecules, whose runs had their own cutoff and k-meshes, with no correction. The electrons' responses are plain r²SCAN's. ε∞ is from our DFT code, by perturbation theory on a 3×3×3 mesh, with the cells as VASP had relaxed them. The ions' part of κ is VASP's, with Born charges from a finite field at one k-point. The spectrum is VASP's, of independent electrons on a 3×3×3 mesh, with the empty bands raised by HSE06's shift. Tauc's line is fitted where α is 30,000 to 200,000 per cm, and no gap is given where it ends well below the cells' lowest transitions. The index is at 633 nm, from our DFT code's ε∞, with that spectrum's dispersion.", "check_against_measurements": {"summary": "Against measurements on dense films and bulk glasses of oxides and oxynitrides, this method's mean error, and its root-mean-square error in a change, were: density 1% low and 5% (45 cases); Young's modulus 18% low and 21% (29 cases); index 1% high and 3% (34 cases); dielectric constant κ 3% low and 37% (76 cases); Tauc gap 13% low and 23% (31 cases, and 1 with no value). Over amorphous materials of all sorts, they were 1% high and 2% for 50 bond lengths, and 1% high and 13% for 53 coordination numbers. No formation energy or thermal conductivity was compared. Those cases had ε∞ from VASP's finite field at one k-point, so the index and κ with our DFT code's ε∞ haven't been compared with measurements.", "properties": {"density": {"bar": "met", "least_change_taken_as_resolved": "12%"}, "Young's modulus": {"bar": "missed, with an error in a change of 21% (23% among films), against a bar of 11% and 64% for predicting no change", "least_change_taken_as_resolved": "26%"}, "refractive index": {"bar": "missed, with an error in a change of 4.1% among films, against a bar of 3.5% and 19% for predicting no change", "least_change_taken_as_resolved": "7%"}, "dielectric constant κ": {"bar": "missed, with an error in a change of 37% (45% among films), against a bar of 15% and 90% for predicting no change", "least_change_taken_as_resolved": "57%"}, "mean bond length": {"bar": "missed, with an error in a change of 2.7% among films, against a bar of 2% and 22% for predicting no change", "least_change_taken_as_resolved": "4%"}, "mean coordination number": {"bar": "missed, with an error in a change of 13% (15% among films), against a bar of 10% and 69% for predicting no change", "least_change_taken_as_resolved": "17%"}}}, "density_g_per_cm3": {"mean": 6.296, "standard_error": 0.048, "cells": 6}, "youngs_modulus_gpa": {"mean": 108.547, "standard_error": 2.361, "cells": 6}, "refractive_index": {"mean": 2.091, "standard_error": 0.006, "cells": 4}, "static_dielectric_constant": {"mean": 15.113, "standard_error": 0.693, "cells": 4}, "mean_coordination": {"mean": 5.372, "standard_error": 0.051, "cells": 6}, "mean_bond_length_angstrom": {"mean": 2.053, "standard_error": 0.003, "cells": 6}, "formation_energy_ev_per_atom": {"mean": -1.839, "standard_error": 0.003, "cells": 6}, "reuss_lower_bound_on_youngs_modulus_gpa": 92.755, "neighbours": {"Ga": {"O": {"number": 4.541, "median_distance_angstrom": 1.891}}, "In": {"O": {"number": 5.793, "median_distance_angstrom": 2.154}}, "O": {"Ga": {"number": 0.887, "median_distance_angstrom": 1.891}, "In": {"number": 1.406, "median_distance_angstrom": 2.154}, "Sn": {"number": 0.982, "median_distance_angstrom": 2.055}}, "Sn": {"O": {"number": 5.723, "median_distance_angstrom": 2.055}}}, "notes_on_the_results": {"remarks": ["1 of the 6 melts showed Bragg peaks at first, and ended amorphous only when cooled again, faster.", "HSE06's highest filled and lowest empty levels at Γ, which may be a defect's, lie 2.49, 2.51, 2.50, 2.46 eV apart in the cells. It puts the six levels on each side of the gap 1.13 eV further apart, on average, than r²SCAN does.", "No Tauc gap is given, since the fitted line ends below the cells' lowest transitions.", "The cells' own indices are 2.078, 2.092, 2.105, 2.087, and those cells' mean density is 6.324 g/cm³."]}, "run_times": ["r²SCAN response to a field in our DFT code, 4 runs (100 to 103 atoms): 30 to 34 s each on one H100."]}